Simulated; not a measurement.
{"series": "Mg adatoms at steps of Co", "what_changes": "the step", "about": "These values are gathered from the members' own records, and the series may have further members that aren't given here. A pair of members is compared in the methods that have both. The methods disagree on it if two put it in opposite orders, each by more than any stated margin, and it's otherwise too close to tell if one is within that margin. Signs are counted likewise. A percentage is null where the mean size is within the margin. Agreement between methods doesn't show that they're right.", "quantities": [{"quantity": "barrier for hopping along the step's foot, in eV", "methods_and_checks": ["Plane-wave PAW in the DFT code. Sites and paths were searched on a learned potential that was corrected to each member's first method, and were converged in every semilocal one, while any hybrid's values are single points. The steps lie only four to six rows apart, and wider terraces weren't tried. That, the slab's thinness and its k-mesh can each move a small value by a large part of itself. A barrier for hopping is the highest saddle on the lowest route that was found from the adatom's lowest site to a copy of it, less that site's energy. Against 5 measured barriers along steps, r²SCAN+rVV10's median error is 35% (0.27 eV), and against 10 measured Ehrlich–Schwoebel barriers it is 0.15 eV (120% of their mean size), with 0.68 eV the worst. PBEsol's are 39% and 136%, and RPBE's 30% and 98%. Always guessing the median measured value would err by 18% and 0.05 eV (44%), so both miss our marks. It was noticed afterwards that one measured descent probably counts from a trap at the step's brink. Counted so, r²SCAN+rVV10's median error falls to 0.10 eV (85%), which still misses. Real steps have kinks, at which descent can be easier."], "members": [{"member": "a B step (with a triangular microfacet) of Co(0001)", "note": "Its own record lists a doubt.", "RPBE": 0.139, "r²SCAN+rVV10": 0.092}, {"member": "a B step (with a triangular microfacet) of fcc Co(111)", "RPBE": 0.137, "r²SCAN+rVV10": 0.133}, {"member": "a close-packed step of fcc Co(100)", "note": "Its own record lists a doubt.", "RPBE": 0.157, "r²SCAN+rVV10": 0.203}, {"member": "an A step (with a square microfacet) of Co(0001)", "note": "Its own record lists a doubt.", "RPBE": 0.122, "r²SCAN+rVV10": 0.05}, {"member": "an A step (with a square microfacet) of fcc Co(111)", "RPBE": 0.12, "r²SCAN+rVV10": 0.129}], "agreement": {"margin": 0.02, "r²SCAN+rVV10 against RPBE": {"on_each_member's_sign": {"agree": 5, "disagree": 0}, "on_each_pair's_order": {"agree": 2, "disagree": 0, "too_close_to_tell": 8}, "mean_difference": -0.0136, "mean_absolute_difference_as_percent_of_the_mean_size": 26.4, "mean_absolute_difference_in_changes_between_members_as_percent_of_their_mean_size": null}}}, {"quantity": "Ehrlich–Schwoebel barrier, by a hop, in eV", "methods_and_checks": ["Plane-wave PAW in the DFT code. Sites and paths were searched on a learned potential that was corrected to each member's first method, and were converged in every semilocal one, while any hybrid's values are single points. The steps lie only four to six rows apart, and wider terraces weren't tried. That, the slab's thinness and its k-mesh can each move a small value by a large part of itself. An Ehrlich–Schwoebel barrier is the descent's saddle less that of the terrace's hop. Against 5 measured barriers along steps, r²SCAN+rVV10's median error is 35% (0.27 eV), and against 10 measured Ehrlich–Schwoebel barriers it is 0.15 eV (120% of their mean size), with 0.68 eV the worst. PBEsol's are 39% and 136%, and RPBE's 30% and 98%. Always guessing the median measured value would err by 18% and 0.05 eV (44%), so both miss our marks. It was noticed afterwards that one measured descent probably counts from a trap at the step's brink. Counted so, r²SCAN+rVV10's median error falls to 0.10 eV (85%), which still misses. Real steps have kinks, at which descent can be easier."], "members": [{"member": "a B step (with a triangular microfacet) of Co(0001)", "note": "Its own record lists a doubt.", "RPBE": 0.51, "r²SCAN+rVV10": 0.607}, {"member": "a B step (with a triangular microfacet) of fcc Co(111)", "RPBE": 0.543, "r²SCAN+rVV10": 0.66}, {"member": "an A step (with a square microfacet) of Co(0001)", "note": "Its own record lists a doubt.", "RPBE": 0.483}, {"member": "an A step (with a square microfacet) of fcc Co(111)", "RPBE": 0.533, "r²SCAN+rVV10": 0.772}], "agreement": {"margin": 0.02, "r²SCAN+rVV10 against RPBE": {"on_each_member's_sign": {"agree": 3, "disagree": 0}, "on_each_pair's_order": {"agree": 2, "disagree": 0, "too_close_to_tell": 1}, "mean_difference": 0.151, "mean_absolute_difference_as_percent_of_the_mean_size": 28.6, "mean_absolute_difference_in_changes_between_members_as_percent_of_their_mean_size": 430.3}}}, {"quantity": "Ehrlich–Schwoebel barrier, by exchange, in eV", "methods_and_checks": ["Plane-wave PAW in the DFT code. Sites and paths were searched on a learned potential that was corrected to each member's first method, and were converged in every semilocal one, while any hybrid's values are single points. The steps lie only four to six rows apart, and wider terraces weren't tried. That, the slab's thinness and its k-mesh can each move a small value by a large part of itself. An Ehrlich–Schwoebel barrier is the descent's saddle less that of the terrace's hop. Against 5 measured barriers along steps, r²SCAN+rVV10's median error is 35% (0.27 eV), and against 10 measured Ehrlich–Schwoebel barriers it is 0.15 eV (120% of their mean size), with 0.68 eV the worst. PBEsol's are 39% and 136%, and RPBE's 30% and 98%. Always guessing the median measured value would err by 18% and 0.05 eV (44%), so both miss our marks. It was noticed afterwards that one measured descent probably counts from a trap at the step's brink. Counted so, r²SCAN+rVV10's median error falls to 0.10 eV (85%), which still misses. Real steps have kinks, at which descent can be easier."], "members": [{"member": "a B step (with a triangular microfacet) of Co(0001)", "note": "Its own record lists a doubt.", "RPBE": 0.701, "r²SCAN+rVV10": 0.554}, {"member": "a B step (with a triangular microfacet) of fcc Co(111)", "RPBE": 0.685, "r²SCAN+rVV10": 0.658}, {"member": "an A step (with a square microfacet) of Co(0001)", "note": "Its own record lists a doubt.", "RPBE": 0.802}, {"member": "an A step (with a square microfacet) of fcc Co(111)", "RPBE": 0.759, "r²SCAN+rVV10": 0.883}], "agreement": {"margin": 0.02, "r²SCAN+rVV10 against RPBE": {"on_each_member's_sign": {"agree": 3, "disagree": 0}, "on_each_pair's_order": {"agree": 2, "disagree": 0, "too_close_to_tell": 1}, "mean_difference": -0.0167, "mean_absolute_difference_as_percent_of_the_mean_size": 13.9, "mean_absolute_difference_in_changes_between_members_as_percent_of_their_mean_size": 366.2}}}, {"quantity": "energy at the step's foot, from the terrace, in eV", "methods_and_checks": ["Plane-wave PAW in the DFT code. Sites and paths were searched on a learned potential that was corrected to each member's first method, and were converged in every semilocal one, while any hybrid's values are single points. The steps lie only four to six rows apart, and wider terraces weren't tried. That, the slab's thinness and its k-mesh can each move a small value by a large part of itself. It is negative where the step's foot binds the adatom more strongly than the terrace does. It wasn't checked against measurements."], "members": [{"member": "a B step (with a triangular microfacet) of Co(0001)", "note": "Its own record lists a doubt.", "RPBE": -0.315, "r²SCAN+rVV10": -0.319}, {"member": "a B step (with a triangular microfacet) of fcc Co(111)", "RPBE": -0.3, "r²SCAN+rVV10": -0.385}, {"member": "a close-packed step of fcc Co(100)", "note": "Its own record lists a doubt.", "RPBE": -0.457, "r²SCAN+rVV10": -0.68}, {"member": "an A step (with a square microfacet) of Co(0001)", "note": "Its own record lists a doubt.", "RPBE": -0.428}, {"member": "an A step (with a square microfacet) of fcc Co(111)", "RPBE": -0.437, "r²SCAN+rVV10": -0.293}], "agreement": {"margin": 0.02, "r²SCAN+rVV10 against RPBE": {"on_each_member's_sign": {"agree": 4, "disagree": 0}, "on_each_pair's_order": {"agree": 2, "disagree": 2, "too_close_to_tell": 2}, "mean_difference": -0.042, "mean_absolute_difference_as_percent_of_the_mean_size": 30.2, "mean_absolute_difference_in_changes_between_members_as_percent_of_their_mean_size": 199.3}}}, {"quantity": "adsorption energy at the step's foot, in eV", "methods_and_checks": ["Plane-wave PAW in the DFT code. Sites and paths were searched on a learned potential that was corrected to each member's first method, and were converged in every semilocal one, while any hybrid's values are single points. The steps lie only four to six rows apart, and wider terraces weren't tried. That, the slab's thinness and its k-mesh can each move a small value by a large part of itself. An adsorption energy is from the clean slab and the free atom, and is negative where the atom binds. Against 26 measured adsorption energies of metal atoms, nearly all on metals, r²SCAN+rVV10's median error is 26% (0.53 eV; always guessing the measured median gives 15%), and it binds too strongly in 21. That misses our mark of 10%."], "members": [{"member": "a B step (with a triangular microfacet) of Co(0001)", "note": "Its own record lists a doubt.", "RPBE": -1.945, "r²SCAN+rVV10": -2.635}, {"member": "a B step (with a triangular microfacet) of fcc Co(111)", "RPBE": -1.977, "r²SCAN+rVV10": -2.838}, {"member": "a close-packed step of fcc Co(100)", "note": "Its own record lists a doubt.", "RPBE": -2.052, "r²SCAN+rVV10": -2.702}, {"member": "an A step (with a square microfacet) of Co(0001)", "note": "Its own record lists a doubt.", "RPBE": -2.023, "r²SCAN+rVV10": -2.642}, {"member": "an A step (with a square microfacet) of fcc Co(111)", "RPBE": -2.111, "r²SCAN+rVV10": -2.694}], "agreement": {"margin": 0.02, "r²SCAN+rVV10 against RPBE": {"on_each_member's_sign": {"agree": 5, "disagree": 0}, "on_each_pair's_order": {"agree": 5, "disagree": 3, "too_close_to_tell": 2}, "mean_difference": -0.681, "mean_absolute_difference_as_percent_of_the_mean_size": 33.7, "mean_absolute_difference_in_changes_between_members_as_percent_of_their_mean_size": 154.1}}}]}